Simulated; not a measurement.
{"conductor": "W (bcc)", "grain_boundary": "asymmetric 35.4° boundary (1 -4 1)/(-11 -4 5) (Σ27)", "guest": "C", "series": ["One C atom in each repeat of the asymmetric 35.4° boundary (1 -4 1)/(-11 -4 5) (Σ27) of W (bcc)"], "method_of_the_energies": "Plane-wave PAW DFT in our DFT code, at 0 K, without vibrations or spin–orbit coupling. The periodic cell has 244 atoms, and two boundaries about 15 Å apart, which an inversion makes alike. r²SCAN relaxed its atoms (to 0.015 eV/Å, on a coarser mesh, and without the program's test for saddles) and its third vector. The energies are single points on a mesh of 16 k-points in the whole zone, in a single layer along the normal, with a Gaussian smearing of 0.15 eV extrapolated to none, and with the search for lower electronic states on. Those in PBEsol and RPBE are on r²SCAN's structures, scaled evenly to each method's own bulk volume. The plane waves fade out smoothly around 540 eV in r²SCAN, 510 eV in PBEsol and 510 eV in RPBE. The segregation energy is the cost of moving the guest to the boundary from the perfect crystal, so a negative one favours the boundary. In the perfect crystal the guest has the lowest of 2 forms that r²SCAN relaxed, in holes that a learned potential proposed or in an atom's place. That cell is fixed, and has 144 sites and 64 k-points. Any of the host's atoms that are gained or lost count at the bulk's energy. The clean boundary has the same cutoffs and k-points.", "method_of_the_resistance": "Landauer transmission at zero bias between two semi-infinite perfect crystals, from plane-wave PAW DFT in our DFT code, in r²SCAN, PBEsol and LAK (the meta-GGA of Lebeda, Aschebrock and Kümmel), all on one structure. The junction's potential comes from a slab of 365 atoms, with about 15 Å or more of each crystal, k-points that span 38 Å or more, a Gaussian smearing of 0.1 eV and no search for lower electronic states. Each crystal's potential comes from a bulk run of its own. The plane waves fade out smoothly around 540 eV in r²SCAN, 510 eV in PBEsol and 570 eV in LAK. The conductance per area, G, is averaged over the electrons' energies at 300 K, with the atoms at rest, and is summed over 42 inequivalent k-points in r²SCAN, on a fixed mesh of 10×8. With G₁ and G₂ the perfect crystals' ballistic conductances, the specific resistance is 1/G − (1/G₁ + 1/G₂)/2, a formula that takes the arriving electrons' directions to be randomised. 1 fΩ m² is 10⁻¹⁵ Ω m². The junction is one boundary of the periodic cell, cut midway to the next on each side, and not relaxed again. The program's second, refined self-consistent run was left out.", "structure_found_by": "The clean boundary is the lowest that r²SCAN relaxed after a search on learned potentials. The learned potential PET-MAD relaxed one C atom in each of 226 of the boundary's holes, which gave 77 unlike sites that lie within 4 Å of its plane and beside a disturbed atom. This series takes that potential's three lowest, and others spread evenly over its ranks. This one was number 1 from the lowest, and r²SCAN relaxed it, with no annealing. The guests repeat with the cell.", "tests": "For three lone O and C atoms at such boundaries in Ru and Cu, finer meshes at the boundary changed the segregation energy by at most 0.025 eV (2.5%). A finer sum over k-points, with 15 Å of each crystal in place of 11, changed the added resistance by at most 3% of itself. Thicker grains weren't tested with a guest. Without one, grains about 1.7 times as thick changed the resistance by 7% in MoSi2, by 4% in Cu and by under 2% in seven other conductors. On 15 ordered grain boundaries in 11 conductors, 25 Å of each crystal in the slab changed the resistance by at most 0.5%. As a second code, SIESTA with TBtrans repeated 21 of our smaller general boundaries and faults in PBEsol, on the same structures and by the same formula. Of those, 9 had guests, and all were drawn at random. Our DFT code's whole resistance differed from SIESTA's by a median 0.9%, and by at most 19%.", "lab_check": "We found no usable measurement of what a known amount of an impurity adds to a boundary's resistance. On elemental metals' clean boundaries this method missed its lab check, as in earlier studies, since real polycrystals resisted up to several times as much. These energies haven't been compared with measurements.", "geometry": {"chosen": "At random, from the boundaries with unlike planes on the two sides that fit a small periodic cell, are turned by over 15° and lie over 10° from a symmetric one, leaving out those near Σ3 to Σ11. It stands for a general boundary, but isn't a draw from a real film's.", "lower grain": {"plane": "(1 -4 1)", "along_x": "[-1 -1 -3]"}, "upper grain": {"plane": "(-11 -4 5)", "along_x": "[-1 -1 -3]"}, "disorientation_deg": 35.4, "that_smallest_equivalent_rotation's_axis_from_the_boundary's_normal_deg": 18, "sigma": 27, "largest_strain_of_either_grain_in_the_plane_percent": 0.0, "r²SCAN_lattice_constants_A": [3.169, 3.169, 3.169]}, "doubts": ["Some of these results are doubtful; see the notes after them."], "guests_per_nm2": 0.78, "segregation_energy_eV": {"r²SCAN": -3.43, "PBEsol": -3.3, "RPBE": -3.04}, "resistance": {"r²SCAN": {"specific_resistance_fOhm_m2": 1.54, "conductance_per_fOhm_m2": 0.3694, "perfect_crystal's_ballistic_conductance_per_fOhm_m2": {"lower grain": 0.867, "upper grain": 0.846}, "percent_of_channels_reflected": {"lower grain": 57.4, "upper grain": 56.3}, "percent_that_must_reflect_for_want_of_a_channel_at_the_same_wavevector_of_this_cell": {"lower grain": 6.0, "upper grain": 3.0}, "change_in_the_resistance_on_every_other_k_point_percent": 1.3}, "PBEsol": {"specific_resistance_fOhm_m2": 1.43, "conductance_per_fOhm_m2": 0.4004, "perfect_crystal's_ballistic_conductance_per_fOhm_m2": {"lower grain": 0.948, "upper grain": 0.93}, "percent_of_channels_reflected": {"lower grain": 57.8, "upper grain": 56.9}, "percent_that_must_reflect_for_want_of_a_channel_at_the_same_wavevector_of_this_cell": {"lower grain": 6.0, "upper grain": 4.0}, "change_in_the_resistance_on_every_other_k_point_percent": 0.1}, "LAK": {"specific_resistance_fOhm_m2": 1.73, "conductance_per_fOhm_m2": 0.3261, "perfect_crystal's_ballistic_conductance_per_fOhm_m2": {"lower grain": 0.764, "upper grain": 0.735}, "percent_of_channels_reflected": {"lower grain": 57.3, "upper grain": 55.6}, "percent_that_must_reflect_for_want_of_a_channel_at_the_same_wavevector_of_this_cell": {"lower grain": 7.0, "upper grain": 3.0}, "change_in_the_resistance_on_every_other_k_point_percent": 1.1}, "PBEsol+SOC": {"no_result": "It ran out of memory."}}, "its_range_across_methods_as_percent_of_their_mean": 19.1, "resistivity_that_one_such_boundary_across_a_line_every_10_nm_would_add_uOhm_cm": {"r²SCAN": 15.4, "PBEsol": 14.3, "LAK": 17.3}, "the_clean_boundary": {"r²SCAN_energy_J_m2": 2.85, "specific_resistance_fOhm_m2": {"r²SCAN": 1.45, "PBEsol": 1.36, "LAK": 1.66}}, "added_resistance": {"fOhm_m2": {"r²SCAN": 0.087, "PBEsol": 0.068, "LAK": 0.075}, "as_percent_of_the_clean": {"r²SCAN": 6.0, "PBEsol": 5.0, "LAK": 4.6}, "agreement": "Every method has the resistance rise.", "fOhm_m2_on_every_other_k_point": {"r²SCAN": 0.088, "PBEsol": 0.085, "LAK": 0.07}}, "the_boundary": {"about": "In r²SCAN, against the perfect crystal with as many atoms. An atom is disturbed if its dozen or so nearest neighbours lie, as a root mean square, over 0.27 Å from their places on either side. Those counts, the distances and the holes are of the host's atoms alone. A guest's neighbours reach to 1.25 times its shortest bond to another element, allowing for the atoms' sizes.", "guests": [{"height_over_the_boundary's_plane_A": -0.6, "neighbours_A": [["W", 2.11], ["W", 2.21], ["W", 2.23], ["W", 2.24], ["W", 2.35], ["W", 2.38], ["W", 2.41]], "Voronoi_volume_A3": 10.9, "Bader_charge_e": -1.65}], "the_guest_in_the_bulk": {"sort": "an added atom", "neighbours_A": [["W", 1.93], ["W", 1.93], ["W", 2.2], ["W", 2.2], ["W", 2.2], ["W", 2.2]], "Voronoi_volume_A3": 9.3, "Bader_charge_e": -1.73}, "farthest_that_a_host_atom_moved_A": 0.77, "with_the_guests": {"repeat's_area_A2": 127.8, "excess_volume_A3_per_A2": 0.3, "disturbed_atoms_per_nm2": 36.0, "thickness_of_their_layer_A": 7.1, "change_in_pairs_within_3.83_A_per_nm2": {"W–W": -9.4}, "shortest_distances_A": {"W–W": {"here": 2.49, "in_the_bulk": 2.74}}, "roomiest_hole's_distance_to_its_atoms_A": {"here": 2.2, "in_the_bulk": 1.77}}, "clean": {"repeat's_area_A2": 127.8, "excess_volume_A3_per_A2": 0.29, "disturbed_atoms_per_nm2": 37.6, "thickness_of_their_layer_A": 6.4, "change_in_pairs_within_3.83_A_per_nm2": {"W–W": -9.4}, "shortest_distances_A": {"W–W": {"here": 2.55, "in_the_bulk": 2.74}}, "roomiest_hole's_distance_to_its_atoms_A": {"here": 2.11, "in_the_bulk": 1.77}}}, "structure": {"repeat_in_the_plane_A": [[10.5103, 0.0, 0.0], [0.4777, 12.1613, 0.0]], "lower_crystal": {"fills_the_heights_below_A": -0.373, "vectors_A": [[-1.911, -4.0538, 0.0], [5.2552, 0.0, 0.0], [-2.8664, -1.126, 0.7469]], "atoms_A": [["W", 5.494, 6.081, 0.0]]}, "atoms_between_A": [["W", 2.152, 10.138, -0.02], ["W", 7.41, 10.138, -0.014], ["W", 5.494, 6.081, 0.0], ["W", 0.239, 6.081, 0.0], ["W", 3.578, 2.023, 0.014], ["W", 8.836, 2.023, 0.02], ["W", 4.544, 9.011, 0.727], ["W", 9.8, 9.009, 0.729], ["W", 2.625, 4.953, 0.76], ["W", 0.71, 0.902, 0.765], ["W", 7.882, 4.949, 0.765], ["W", 5.97, 0.9, 0.767], ["W", 1.68, 7.884, 1.469], ["W", 6.936, 7.883, 1.474], ["W", 3.575, 11.94, 1.489], ["W", 8.832, 11.94, 1.499], ["W", 5.013, 3.825, 1.508], ["W", 10.267, 3.823, 1.514], ["W", 5.968, 10.822, 2.22], ["W", 4.066, 6.751, 2.226], ["W", 0.708, 10.823, 2.227], ["W", 9.321, 6.745, 2.23], ["W", 2.138, 2.702, 2.265], ["W", 7.396, 2.704, 2.268], ["W", 3.107, 9.694, 2.948], ["W", 8.361, 9.69, 2.956], ["W", 6.448, 5.619, 2.995], ["W", 1.192, 5.618, 2.996], ["W", 4.522, 1.586, 2.998], ["W", 9.772, 1.58, 3.02], ["W", 10.77, 8.543, 3.691], ["W", 5.511, 8.555, 3.692], ["W", 1.66, 0.468, 3.76], ["W", 3.576, 4.493, 3.767], ["W", 6.917, 0.47, 3.775], ["W", 8.829, 4.484, 3.779], ["W", 2.641, 7.41, 4.434], ["W", 7.896, 7.404, 4.434], ["W", 4.517, 11.514, 4.461], ["W", 9.767, 11.509, 4.492], ["W", 5.952, 3.384, 4.518], ["W", 0.698, 3.379, 4.52], ["W", 1.673, 10.398, 5.159], ["W", 6.939, 10.398, 5.162], ["W", 5.028, 6.29, 5.22], ["W", 10.286, 6.28, 5.222], ["W", 3.061, 2.265, 5.27], ["W", 8.313, 2.255, 5.302], ["W", 9.374, 9.195, 5.817], ["W", 4.097, 9.211, 5.823], ["W", 0.13, 1.183, 5.992], ["W", 5.403, 1.181, 5.995], ["W", 7.414, 5.185, 6.009], ["W", 2.168, 5.169, 6.011], ["W", 6.513, 8.102, 6.635], ["W", 1.26, 8.1, 6.637], ["W", 4.533, 4.014, 6.813], ["W", 9.819, 4.034, 6.83], ["W", 2.531, 0.153, 6.859], ["W", 5.376, 11.121, 7.339], ["W", 10.584, 11.172, 7.379], ["W", 3.618, 6.969, 7.432], ["W", 8.878, 6.99, 7.434], ["W", 6.864, 2.94, 7.535], ["W", 7.536, 0.422, 7.555], ["W", 1.625, 2.86, 7.561], ["W", 8.0, 10.024, 7.792], ["W", 2.746, 9.976, 7.85], ["C", 0.885, 0.871, 8.197], ["W", 6.014, 5.921, 8.214], ["W", 0.785, 5.914, 8.22], ["W", 9.553, 1.761, 8.703], ["W", 10.47, 8.839, 8.74], ["W", 5.192, 8.815, 8.741], ["W", 4.693, 1.419, 8.856], ["W", 3.101, 4.432, 8.946], ["W", 8.337, 4.508, 8.953], ["W", 1.347, 11.306, 9.614], ["W", 6.592, 11.157, 9.677], ["W", 7.838, 8.659, 9.928], ["W", 2.556, 8.641, 9.939], ["W", 5.579, 4.08, 10.133], ["W", 0.317, 4.085, 10.143], ["W", 4.146, 6.514, 10.202], ["W", 9.423, 6.538, 10.206], ["W", 1.808, 1.759, 10.209], ["W", 7.051, 1.794, 10.279], ["W", 9.011, 11.61, 10.544], ["W", 3.761, 11.607, 10.559], ["W", 10.318, 9.329, 11.225], ["W", 5.065, 9.302, 11.232], ["W", 6.493, 6.937, 11.309], ["W", 1.236, 6.936, 11.322], ["W", 2.682, 4.636, 11.55], ["W", 7.942, 4.649, 11.566], ["W", 9.388, 2.327, 11.575], ["W", 4.127, 2.334, 11.581], ["W", 5.576, 0.049, 11.977], ["W", 0.321, 0.04, 11.989], ["W", 2.227, 9.863, 12.305], ["W", 7.485, 9.852, 12.321], ["W", 3.619, 7.494, 12.625], ["W", 8.873, 7.498, 12.629], ["W", 5.083, 5.158, 12.766], ["W", 10.341, 5.155, 12.767], ["W", 1.26, 2.836, 12.918], ["W", 6.519, 2.84, 12.926], ["W", 2.714, 0.541, 13.145], ["W", 7.964, 0.541, 13.153], ["W", 4.605, 10.384, 13.548], ["W", 9.858, 10.384, 13.55], ["W", 6.03, 8.024, 13.827], ["W", 0.777, 8.028, 13.829], ["W", 7.462, 5.699, 14.035], ["W", 2.206, 5.697, 14.035], ["W", 3.65, 3.366, 14.192], ["W", 8.908, 3.368, 14.199], ["W", 5.084, 1.063, 14.431], ["W", 10.341, 1.062, 14.433], ["W", 6.997, 10.892, 14.751], ["W", 1.743, 10.889, 14.758], ["W", 3.165, 8.567, 15.063], ["W", 8.421, 8.566, 15.068], ["W", 4.6, 6.234, 15.281], ["W", 9.857, 6.234, 15.284]], "upper_crystal": {"fills_the_heights_above_A": 15.369, "vectors_A": [[-5.2552, 0.0, 0.0], [-0.4777, -12.1613, 0.0], [1.4332, -2.3272, 0.249]], "atoms_A": [["W", 6.035, 3.906, 15.493]]}}, "notes_on_the_results": {"doubts": ["The host has changed its form, which the added resistance includes. With the guests taken out again, r²SCAN relaxes it to 0.03 eV a repeat above the clean form, where it has 1.46 fΩ m² against the clean form's 1.45."]}, "run_times": ["relaxations of the guest in the boundary's holes, on the learned potential PET-MAD (244 atoms): 573 s on 32 vCPUs (AMD EPYC).", "r²SCAN relaxation of the boundary with its guest, in our DFT code (244 atoms): 488 s on 32 vCPUs (AMD EPYC).", "r²SCAN single points of the grains' perfect crystals, in our DFT code, 2 runs (1 atoms): 8 to 42 s each on 16 vCPUs (AMD EPYC).", "r²SCAN relaxation of the clean boundary, in our DFT code (242 atoms): 199 s on 32 vCPUs (AMD EPYC 9755).", "relaxations of the guest in the perfect crystal's holes, on the learned potential PET-MAD (145 atoms): 57 s on 32 vCPUs (AMD EPYC).", "r²SCAN relaxation of the guest in the perfect crystal, in our DFT code, 2 runs (144 to 145 atoms): 381 to 758 s each on 16 vCPUs (AMD EPYC, Intel Xeon).", "r²SCAN single point of the perfect supercell, in our DFT code (144 atoms): 247 s on 16 vCPUs (Intel Xeon).", "r²SCAN single point of the guest in the perfect crystal, in our DFT code (145 atoms): 94 s on one H100.", "r²SCAN single point of the perfect supercell, in our DFT code (144 atoms): 69 s on one H100.", "PBEsol relaxation of the bulk, in our DFT code (1 atoms): 9 s on one H200.", "PBEsol single point of the guest in the perfect crystal, in our DFT code (145 atoms): 56 s on one H100.", "PBEsol single point of the perfect supercell, in our DFT code (144 atoms): 40 s on one H100.", "RPBE relaxation of the bulk, in our DFT code (1 atoms): 7 s on one H200.", "RPBE single point of the guest in the perfect crystal, in our DFT code (145 atoms): 57 s on one H100.", "RPBE single point of the perfect supercell, in our DFT code (144 atoms): 38 s on one H100.", "r²SCAN single point of the bicrystal with its guests, in our DFT code (244 atoms): 113 s on one H100.", "PBEsol single point of the bicrystal with its guests, in our DFT code (244 atoms): 89 s on one H100.", "PBEsol single points of the grains' perfect crystals, in our DFT code (1 atoms): 43 s on 16 vCPUs (Intel Xeon).", "RPBE single point of the bicrystal with its guests, in our DFT code (244 atoms): 60 s on one H100.", "RPBE single points of the grains' perfect crystals, in our DFT code (1 atoms): 60 s on 16 vCPUs (AMD EPYC).", "r²SCAN single point of the bicrystal, in our DFT code (242 atoms): 110 s on one H100.", "PBEsol single point of the bicrystal, in our DFT code (242 atoms): 1,644 s on 32 vCPUs (AMD EPYC).", "RPBE single point of the bicrystal, in our DFT code (242 atoms): 2,799 s on 32 vCPUs (Intel Xeon).", "r²SCAN transmission in our DFT code, 3 runs (364 to 365 atoms): 568 to 602 s each on one H100.", "PBEsol transmission in our DFT code, 2 runs (364 to 365 atoms): 334 to 364 s each on one H100.", "LAK transmission in our DFT code, 2 runs (364 to 365 atoms): 682 to 697 s each on one H100.", "transmission in our DFT code, with no result as it ran out of memory, 4 runs: 121 to 417 s each on one H100.", "PBEsol+SOC transmission in our DFT code, in which at least one calculation stopped for want of memory, 4 runs: 521 to 811 s each on 32 vCPUs (AMD EPYC, Intel Xeon).", "r²SCAN relaxation of the boundary with its guests taken out again, in our DFT code (242 atoms): 752 s on 32 vCPUs (Intel Xeon)."]}